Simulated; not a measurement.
{"property": "hyperfine couplings of a paramagnetic defect, as ESR and ENDOR would see them", "host": "zinc-blende GaAs", "formula": "GaAs", "defect": "Si on a site of As next to a vacancy of Ga", "symbol": "Si_As–v_Ga", "charge": -1, "spin_S": "1/2", "method": "Every coupling is calculated by DFT, and not measured, in the plane-wave PAW program VASP 6.6.1 (a patched build), with the tensors as in Szász, Hornos, Marsman and Gali (Phys. Rev. B 88, 075202). Each is under its method's name: the screened hybrid HSE06; DD-PBE0, an unscreened hybrid with a share of 1/ε∞ = 0.086 of exact exchange (with ε∞ from r²SCAN in our DFT code); the meta-GGA r²SCAN; or the GGA PBEsol. With less exact exchange a trapped carrier tends to spread further. The cell has 216 sites, on r²SCAN's lattice from our DFT code, with one mean-value k-point, a cutoff of 280 eV and the PAW files As_GW, Ga_GW and Si_GW. The starting structure and the spin came from an earlier search over sites, shapes and spins, in r²SCAN and HSE06 in our DFT code. HSE06 relaxed it at that spin, aiming at forces under 0.05 eV/Å. Each method was then made self-consistent at that one structure and spin, from HSE06's orbitals. To show the one k-point's error, which is probably smaller in the hybrids, PBEsol was also run on a 2×2×2 Monkhorst–Pack mesh. It leaves out the frozen core's polarisation at As, Ga and Si. No quadrupole coupling is given for Ga, as the field gradient there depends too much on the PAW file or on spin–orbit coupling. The calculation is scalar-relativistic, with no spin–orbit coupling, and so has no g shift and no orbital term. It has no vibrations either. Nuclear spins, moments and abundances are from EasySpin's table, after Stone (IAEA INDC(NDS)-0658 and 0650).", "lab_check": "For nuclei other than transition-metal guests' own, the method passed its check against 73 measured couplings of 45 centres: HSE06's median error in a coupling's size was 7%, with 65 within 30%. DD-PBE0's was 7%, r²SCAN's 10% and PBEsol's 19%. HSE06's median error in 16 measured quadrupole couplings' sizes was 8%, and 58 of 71 centres had the point group of their source's model. Signs weren't checked, and many of the measured values were read from abstracts or from others' tables. Another 8 measured centres have no finished calculation.", "known_error": "In tests in HSE06 on a few centres, the largest coupling of the atom with the most spin changed by up to 7% in a cell twice as large (5 centres, in SiC, AlN, Si₃N₄ and HfO₂), by up to 3% with a higher cutoff and finer grids (9 centres), and by under 1% when relaxed further (10). In the first two of those tests, weaker couplings changed by up to 11% and 6%. All of those were at the Γ point. For five more centres in smaller cells of InGaZnO₄, In₂O₃ and ZnO, three of them at a mean-value point, the higher cutoff and finer grids changed none by over 4%. In narrower gaps the spin reaches further, and the errors are larger: for Se⁺ in Si, in PBEsol, 512 sites on a mesh changed the nearest Si's coupling by about 20%, and a weaker one by over a factor of two. Each PAW file was tested on a few small radicals or free ions, against all-electron X2C in PySCF in the same functional, with the coupling's operator by our own code. Each isotope below has VASP's error in a for the worst test with s-like spin, and for the worst with pure p or d spin, whose a comes from polarisation alone, where there was such a test. Those errors are percentages of the all-electron HSE06 value, and a positive one lies on the side away from zero. With p or d spin, much of r²SCAN's and PBEsol's difference from HSE06 in a is this error in the core's treatment, so b and the atoms' spins compare the functionals more fairly. The field gradients weren't tested in that way. Quadrupole couplings of B, Zn, Ga, Ge and In may be somewhat off. Searching 61 defects again, with three times the random moves, found a lower state at 7 of their 183 stable charges (4%).", "definitions": "Couplings are for H = S·A·I, with the state's whole spin S, and include the sign of the isotope's magnetic moment. The isotropic part a is the contact term. The axial part b is half of the dipolar principal value of largest size, so an axial tensor has a + 2b along its axis and a − b across it. At g = 2, 28.0 MHz splits a line by 1 mT. Vzz is the electric field gradient's principal value of largest size, and η is |Vxx − Vyy|/|Vzz|. In the methods other than HSE06, b and Vzz are from the principal values whose axes lie nearest to HSE06's. An atom's spin is the net spin, in electrons, of all the space that is nearer to it than to any other atom, so a vacancy's is shared among its neighbours. The parts by angular momentum are those within its PAW sphere, which misses much of a diffuse orbital and can take in some of a neighbour's. Places are in Å from the defect's middle. They and the axes are in the Cartesian frame of the primitive cell below. A small v is a vacancy.", "notes": ["In the search this charge was never the lowest, at any Fermi level in the gap, so it would be seen only out of equilibrium, as after light or irradiation.", "In PBEsol and PBEsol on the mesh a level is partly filled, or a filled one lies above an empty one, so there the state isn't a gapped ground state at this spin.", "Another structure, with the spin shared otherwise, is lower in HSE06 at this one k-point, though perhaps not on a mesh."], "structure_in_HSE06": {"in_words": "One Si lies on a 4-fold site of As, with 3 Ga at 2.40 Å. A 4-fold site of Ga is empty, 2.63 Å from the Si.", "atoms_as_element_x_y_z_spin": ["Si 0.76 -0.76 -0.75 0.00", "As 0.53 2.01 1.92 0.03", "As -2.01 -0.53 1.92 0.03", "Ga 2.04 -2.05 0.82 0.00", "Ga 2.04 0.84 -2.01 0.00", "Ga -0.84 -2.04 -2.01 0.00", "As -2.17 2.17 -0.67 0.59"]}, "spin_on_all_atoms_by_element": {"HSE06": {"As": 0.86, "Ga": 0.14, "Si": 0.0}, "DD-PBE0": {"As": 0.83, "Ga": 0.17, "Si": 0.0}, "r²SCAN": {"As": 0.85, "Ga": 0.15, "Si": 0.0}, "PBEsol": {"As": 0.8, "Ga": 0.19, "Si": 0.01}, "PBEsol on the mesh": {"As": 0.82, "Ga": 0.17, "Si": 0.01}}, "isotopes": {"²⁹Si": {"I": "1/2", "γ/2π_MHz/T": -8.465, "natural_abundance_percent": 4.6832, "tests_on_radicals": {"with s-like spin": {"all_electron_a_in_HSE06_MHz": -416, "VASP's_error_percent": {"HSE06": 1, "r²SCAN": -5, "PBEsol": 2}}, "with pure p spin": {"all_electron_a_in_HSE06_MHz": -145, "VASP's_error_percent": {"HSE06": 3, "r²SCAN": -15, "PBEsol": 8}}, "VASP's_error_in_b_in_HSE06_percent": -1}}, "⁷⁵As": {"I": "3/2", "γ/2π_MHz/T": 7.315, "Q_barn": 0.314, "natural_abundance_percent": 100.0, "tests_on_radicals": {"with s-like spin": {"all_electron_a_in_HSE06_MHz": 1127, "VASP's_error_percent": {"HSE06": 2, "r²SCAN": -3, "PBEsol": 3}}, "with pure p spin": {"all_electron_a_in_HSE06_MHz": -25.0, "VASP's_error_percent": {"HSE06": 43, "r²SCAN": 218, "PBEsol": -30}}, "VASP's_error_in_b_in_HSE06_percent": 1}}, "⁶⁹Ga": {"I": "3/2", "γ/2π_MHz/T": 10.248, "Q_barn": 0.171, "natural_abundance_percent": 60.108, "tests_on_radicals": {"with s-like spin": {"all_electron_a_in_HSE06_MHz": 1783, "VASP's_error_percent": {"HSE06": 1, "r²SCAN": -4, "PBEsol": 1}}, "with pure p spin": {"all_electron_a_in_HSE06_MHz": -310, "VASP's_error_percent": {"HSE06": 6, "r²SCAN": 39, "PBEsol": 2}}, "VASP's_error_in_b_in_HSE06_percent": 3}}}, "about_the_shells": "No symmetry was imposed on the runs. The approximate point group has those of the crystal's operations that keep the nearby atoms within 0.07 Å (0.2 Å in a flexible network, if its bonds match), and the main spins and their couplings within 15%, in HSE06 or on a mesh if one was run. Spins and tensors are averaged over it, since the supercell and its k-point often have less symmetry than the defect. Where they split like nuclei by more than that, the group found is too low. A shell is the nuclei of one element that lie about as far from the defect's middle and whose principal values match within about 5% of the largest, by symmetry or by chance. Its values are their mean, and its place, neighbours and axis are those of one of them. Only the defect's own atoms, those with the most spin and the most strongly coupled are given, and none that lies nearly as close to the defect's image in the next cell. The values are for one frozen structure, whose spin can be gathered on fewer atoms than ESR finds. A real centre that hops or tunnels between like distortions shows their average, and one on another of the host's sites may differ.", "approximate_point_group": "Cs", "shells": [{"nucleus": "²⁹Si", "count": 1, "role": "the defect's own", "place_Å": "0.76 -0.76 -0.75", "from_the_nearest_atom_with_the_most_spin_Å": 4.15, "neighbours": "3 Ga at 2.40 Å", "spin_on_each_atom": {"HSE06": -0.003, "DD-PBE0": 0.002, "r²SCAN": -0.001, "PBEsol": 0.01, "PBEsol on the mesh": 0.008}, "spin_in_its_sphere_in_HSE06": {"p": -0.001}, "isotropic_a_MHz": {"HSE06": -1.56, "DD-PBE0": -1.93, "r²SCAN": -2.28, "PBEsol": -2.15, "PBEsol on the mesh": -0.82}, "axial_b_MHz": {"HSE06": 0.77, "DD-PBE0": 0.86, "r²SCAN": 0.92, "PBEsol": 1.22, "PBEsol on the mesh": 1.45}, "principal_values_in_HSE06_MHz": [-3.07, -1.6, -0.01]}, {"nucleus": "⁷⁵As", "count": 1, "role": "the one with the most spin in HSE06", "place_Å": "-2.17 2.17 -0.67", "neighbours": "3 Ga at 2.46 Å", "spin_on_each_atom": {"HSE06": 0.592, "DD-PBE0": 0.512, "r²SCAN": 0.548, "PBEsol": 0.294, "PBEsol on the mesh": 0.301}, "spin_in_its_sphere_in_HSE06": {"s": 0.019, "p": 0.29, "d": -0.001}, "isotropic_a_MHz": {"HSE06": 310, "DD-PBE0": 255, "r²SCAN": 290, "PBEsol": 162, "PBEsol on the mesh": 166}, "axial_b_MHz": {"HSE06": 193, "DD-PBE0": 168, "r²SCAN": 182}, "principal_values_in_HSE06_MHz": [696, 118, 116], "axis_of_b_in_HSE06": "0.56 -0.56 0.61", "quadrupole_coupling_eQVzz/h_MHz": {"HSE06": 130, "DD-PBE0": 105, "r²SCAN": 110, "PBEsol": 23.7, "PBEsol on the mesh": 21.2}, "η_in_HSE06": 0.03}, {"nucleus": "⁷⁵As", "count": 2, "place_Å": "0.53 2.01 1.92", "from_the_nearest_atom_with_the_most_spin_Å": 3.74, "neighbours": "3 Ga at 2.42 to 2.46 Å", "spin_on_each_atom": {"HSE06": 0.034, "DD-PBE0": 0.037, "r²SCAN": 0.034, "PBEsol": 0.055, "PBEsol on the mesh": 0.056}, "spin_in_its_sphere_in_HSE06": {"s": 0.005, "p": 0.015, "d": 0.001}, "isotropic_a_MHz": {"HSE06": 105, "DD-PBE0": 91.8, "r²SCAN": 107, "PBEsol": 103, "PBEsol on the mesh": 99.8}, "axial_b_MHz": {"HSE06": 10.3, "DD-PBE0": 11.0, "r²SCAN": 10.6, "PBEsol": 15.2, "PBEsol on the mesh": 15.4}, "principal_values_in_HSE06_MHz": [126, 96.0, 94.0], "axis_of_b_in_HSE06": "0.59 0.35 0.73", "quadrupole_coupling_eQVzz/h_MHz": {"HSE06": -44.9, "DD-PBE0": -42.8, "r²SCAN": -44.7, "PBEsol": -28.4, "PBEsol on the mesh": -28.7}, "η_in_HSE06": 0.2}, {"nucleus": "⁶⁹Ga", "count": 2, "place_Å": "-0.84 -1.99 3.49", "from_the_nearest_atom_with_the_most_spin_Å": 6.04, "neighbours": "4 As at 2.45 to 2.48 Å", "spin_on_each_atom": {"HSE06": 0.016, "DD-PBE0": 0.017, "r²SCAN": 0.018, "PBEsol": 0.012, "PBEsol on the mesh": 0.014}, "spin_in_its_sphere_in_HSE06": {"s": 0.004, "p": 0.01, "d": 0.001}, "isotropic_a_MHz": {"HSE06": 63.4, "DD-PBE0": 64.2, "r²SCAN": 66.2, "PBEsol": 40.2, "PBEsol on the mesh": 25.6}, "axial_b_MHz": {"HSE06": 4.49, "DD-PBE0": 4.6, "r²SCAN": 4.94, "PBEsol": 2.66, "PBEsol on the mesh": 4.19}, "principal_values_in_HSE06_MHz": [72.4, 59.3, 58.6], "axis_of_b_in_HSE06": "0.67 -0.50 0.55"}, {"nucleus": "⁷⁵As", "count": 2, "place_Å": "-5.01 2.17 -3.49", "from_the_nearest_atom_with_the_most_spin_Å": 3.99, "neighbours": "4 Ga at 2.45 to 2.47 Å", "spin_on_each_atom": {"HSE06": 0.043, "DD-PBE0": 0.044, "r²SCAN": 0.044, "PBEsol": 0.028, "PBEsol on the mesh": 0.036}, "spin_in_its_sphere_in_HSE06": {"s": 0.002, "p": 0.024}, "isotropic_a_MHz": {"HSE06": 38.9, "DD-PBE0": 34.9, "r²SCAN": 42.9, "PBEsol": 24.7, "PBEsol on the mesh": 18.7}, "axial_b_MHz": {"HSE06": 16.6, "DD-PBE0": 16.5, "r²SCAN": 17.3, "PBEsol": 9.64, "PBEsol on the mesh": 13.4}, "principal_values_in_HSE06_MHz": [72.1, 23.0, 21.5], "axis_of_b_in_HSE06": "0.64 -0.41 0.65", "quadrupole_coupling_eQVzz/h_MHz": {"HSE06": 16.1, "DD-PBE0": 16.4, "r²SCAN": 15.8, "PBEsol": 6.94, "PBEsol on the mesh": 6.2}, "η_in_HSE06": 0.2}, {"nucleus": "⁷⁵As", "count": 1, "place_Å": "-5.00 5.00 -0.66", "from_the_nearest_atom_with_the_most_spin_Å": 4.0, "neighbours": "4 Ga at 2.45 to 2.47 Å", "spin_on_each_atom": {"HSE06": 0.039, "DD-PBE0": 0.04, "r²SCAN": 0.04, "PBEsol": 0.025, "PBEsol on the mesh": 0.029}, "spin_in_its_sphere_in_HSE06": {"s": 0.002, "p": 0.021}, "isotropic_a_MHz": {"HSE06": 34.7, "DD-PBE0": 32.5, "r²SCAN": 39.2, "PBEsol": 23.7, "PBEsol on the mesh": 15.6}, "axial_b_MHz": {"HSE06": 15.0, "DD-PBE0": 15.0, "r²SCAN": 15.6, "PBEsol": 8.74, "PBEsol on the mesh": 10.8}, "principal_values_in_HSE06_MHz": [64.6, 20.3, 19.2], "axis_of_b_in_HSE06": "0.64 -0.64 0.42", "quadrupole_coupling_eQVzz/h_MHz": {"HSE06": 15.1, "DD-PBE0": 15.6, "r²SCAN": 15.0, "PBEsol": 6.61, "PBEsol on the mesh": 5.61}, "η_in_HSE06": 0.05}, {"nucleus": "⁶⁹Ga", "count": 1, "place_Å": "-3.58 3.58 0.77", "from_the_nearest_atom_with_the_most_spin_Å": 2.46, "neighbours": "4 As at 2.45 to 2.47 Å", "spin_on_each_atom": {"HSE06": 0.012, "DD-PBE0": 0.013, "r²SCAN": 0.01, "PBEsol": 0.011, "PBEsol on the mesh": 0.009}, "spin_in_its_sphere_in_HSE06": {"s": -0.003, "d": 0.008}, "isotropic_a_MHz": {"HSE06": -48.1, "DD-PBE0": -34.4, "r²SCAN": -34.3, "PBEsol": -14.4, "PBEsol on the mesh": -18.9}, "axial_b_MHz": {"HSE06": 2.76, "DD-PBE0": 2.73, "r²SCAN": 2.45, "PBEsol": 1.58, "PBEsol on the mesh": 1.51}, "principal_values_in_HSE06_MHz": [-52.6, -49.2, -42.6], "axis_of_b_in_HSE06": "0.61 -0.61 -0.51"}, {"nucleus": "⁶⁹Ga", "count": 2, "place_Å": "-0.73 3.60 -2.06", "from_the_nearest_atom_with_the_most_spin_Å": 2.46, "neighbours": "4 As at 2.45 to 2.47 Å", "spin_on_each_atom": {"HSE06": 0.02, "DD-PBE0": 0.021, "r²SCAN": 0.018, "PBEsol": 0.016, "PBEsol on the mesh": 0.016}, "spin_in_its_sphere_in_HSE06": {"s": -0.003, "p": 0.006, "d": 0.009}, "isotropic_a_MHz": {"HSE06": -41.1, "DD-PBE0": -29.8, "r²SCAN": -31.1, "PBEsol": -11.6, "PBEsol on the mesh": -12.3}, "axial_b_MHz": {"HSE06": 5.67, "DD-PBE0": 5.41, "r²SCAN": 5.28, "PBEsol": 3.72, "PBEsol on the mesh": 3.74}, "principal_values_in_HSE06_MHz": [-48.5, -45.0, -29.7], "axis_of_b_in_HSE06": "-0.58 -0.56 0.60"}], "agreement_between_methods": {"about": "Each is against HSE06. The overlap is 1 − Σ|s − s′|/Σ(|s| + |s′|) over all atoms, and is 1 where their spins are the same. The counts and the mean are over the shells above that have a principal value of 5 MHz or more in HSE06, and the mean is of the changes' sizes, in the principal value whose axis lies nearest to that of HSE06's largest.", "DD-PBE0": {"overlap_of_the_atoms'_spins": 0.92, "shells_with_the_same_sign_of_a": "7 of 7", "same_strongest_shell": true, "mean_change_in_the_largest_principal_value_percent": 13}, "r²SCAN": {"overlap_of_the_atoms'_spins": 0.95, "shells_with_the_same_sign_of_a": "7 of 7", "same_strongest_shell": true, "mean_change_in_the_largest_principal_value_percent": 11}, "PBEsol": {"overlap_of_the_atoms'_spins": 0.64, "shells_with_the_same_sign_of_a": "7 of 7", "same_strongest_shell": true, "mean_change_in_the_largest_principal_value_percent": 44}}, "host_crystal": {"space_group": "F-43m", "primitive_cell_Å": ["2.8340 -2.8341 0.0000", "-2.8340 0.0000 -2.8340", "2.8340 2.8341 0.0000"], "supercell_matrix": [[3, 6, 3], [3, 0, 3], [3, 0, -3]], "nearest_image_Å": 17}, "run_times": ["a rough start in PBEsol or PBEsol+U, an HSE06 relaxation, and the couplings in HSE06 and then in the three other methods, and in PBEsol on a mesh, in VASP (215 atoms): 6,061 s on 32 vCPUs (AMD EPYC)."]}